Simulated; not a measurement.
{"formula": "PbHfS3", "space_group": "Pnma", "property": "refractive index and optical absorption", "method": {"name": "r²SCAN by independent particles, moved to HSE06's gap, without excitons, local fields, phonons or spin–orbit coupling", "program": "dft", "known_error": "In our tests on 54 crystals with direct gaps over 1.2 eV, it missed the refractive index measured below the gap by 3% on average, while Abbe numbers were about a quarter too high, and absorption near the edge was often only half the measured."}, "notes": ["Local fields would lower the index and the absorption most for light polarised perpendicular to its chains. If p, d or f levels of Pb form a band edge, spin–orbit coupling mixes them, which can brighten a weak or forbidden transition, though not one that parity forbids, and can shrink the spread between polarisations.", "The onsets share the error of HSE06's gap. In our tests on 56 compounds of Tl, Pb or Bi, HSE06 without spin–orbit coupling missed the measured gap by 0.5 eV on average, and was usually too wide.", "Coordinates of k are in the reciprocal axes of the conventional cell."], "caution": "The crystal's structure or ground state is in some doubt; see the notes after the results.", "values": {"refractive_index_at_long_wavelengths": 2.78, "electronic_permittivity": 7.73, "refractive_index_at_589_nm": 3.05, "refractive_index_at_589_nm_by_polarisation": {"along a": 3.04, "along b": 3.14, "along c": 2.97}, "birefringence_at_long_wavelengths": 0.115, "birefringence_at_589_nm": 0.166, "abbe_number": null, "onset_of_direct_absorption_at_1_per_μm_eV": 2.62, "onset_above_band_gap_eV": 0.46, "onset_of_direct_absorption_at_10_per_μm_eV": 3.0, "direct_absorption_at_589_nm_per_μm": 0, "efficiency_of_an_ideal_solar_cell_0.5_μm_thick_by_direct_absorption_percent": 10.9}, "structure": {"cell": {"a": 9.181, "b": 3.765, "c": 14.055}, "sites": [["Pb", "4c", 0.0249, 0.25, 0.1734], ["Hf", "4c", 0.1644, 0.25, 0.5492], ["S", "4c", 0.0107, 0.25, 0.3961], ["S", "4c", 0.1725, 0.25, 0.9911], ["S", "4c", 0.2696, 0.25, 0.7131]], "relaxed_in": "r²SCAN", "starting_structure": "a measured one from the Crystallography Open Database"}, "ground_state": {"method": "r²SCAN", "program": "dft", "energy_above_hull_meV_per_atom": 0, "magnetic_order": "none"}, "notes_on_the_results": {"notes": ["Every transition is moved up by 0.43 eV, which makes the least direct gap 2.17 eV, as in HSE06. That is also its band gap, to within 0.02 eV.", "The transition across r²SCAN's least direct gap, at a point near k = (0.13, 0, 0), is weak: its Kane energy 2|p|²/m is 0.06 eV, as a mean over polarisations (0.00 along a, 0.00 along b and 0.17 along c). The first transition at that point whose mean Kane energy is 1 eV or more lies 0.83 eV higher.", "Direct absorption that is under 1 per μm, but can still matter in a thick piece, begins at the least direct gap of 2.17 eV.", "Some polarisation reaches 1 per μm at 2.51 eV, and at 2.68 eV all of them do, a spread of 0.17 eV. By axis, it is first reached at 2.51 eV along a, 2.68 eV along b and 2.54 eV along c. In between, the strongest absorption falls back to 1.1 per μm, at 2.58 eV.", "Up to 9 eV, the mean ε₂, smoothed, has peaks of 15 at 4.0 eV and 11 at 5.1 eV.", "The mean index rises by 0.2728 from 656 to 486 nm, for an Abbe number of 7.5, which doesn't count, since the crystal absorbs at or near those wavelengths.", "Sunlight (AM1.5G) offers 11.4 mA/cm² above the band gap of 2.16 eV, of which a film 500 nm thick on a mirror, with no reflection at its front, absorbs 6.4. With only the radiative loss of a perfect absorber with that gap, a film's efficiency would be 10.9%.", "Spin–orbit coupling, which is left out, narrows the band gap by 0.15 eV, but hardly changes the least direct one.", "The remaining notes are on the crystal's structure and ground state.", "Spin–orbit coupling narrows the gap in r²SCAN little, if at all. In our tests on such compounds of Pb, Bi or Po, that gap was typically 20 to 30% narrower than HSE06's, which may itself be too wide."]}, "run_times": {"this_property": ["HSE06 single point with band energies (20 atoms, 24 k-points, bands at 6 k-points): 29 s on 32 vCPUs (AMD EPYC).", "r²SCAN single point with independent-particle optics, 2 runs (20 atoms, 32 k-points): 66 s (1 k-point for the optics, 55 empty bands) and 22 min (109 empty bands) on 4 vCPUs (AMD EPYC).", "Together these used 1.8 vCPU-hours."]}}